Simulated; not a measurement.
{"formula": "YSc2", "space_group": "C2/m", "property": "magnetic ground state among collinear orders", "method": {"name": "r²SCAN", "program": "dft", "known_error": "On metals with no moment on V to Ni or in an f shell in our tests, it told rightly whether a magnet has a net moment or is an antiferromagnet in 4 of 7, gave moments to 7 of 18 that have no magnetic order, and made weak magnets' moments several times too large. Its competing phases and elements may have used any of our builds. Put on one zero, their energies agreed within 0.13 meV per atom in nine of ten, but about one magnetic run in fifty ended in another state."}, "notes": ["The moments are spins alone, and a site's is that within a sphere whose radius is about 0.4 of its atom's shortest bond.", "A label such as Sc1 counts that element's sites, in the structure's order.", "r²SCAN can give a metal moments that are too large, or that the real one lacks, and can choose the wrong order."], "caution": "Some of these results are doubtful; see the notes after them.", "values": {"magnetic_order": "antiferromagnetic", "kind_of_order_is_decided_in_this_method": true, "net_moment_μB_per_formula_unit": 0.0, "site_moments_μB": {"Y": [0.29, -0.29], "Sc1": [0.26, -0.26], "Sc2": [0.2, -0.2]}, "list_of_orders": [{"order": "the ground state's order (spins opposed in none of the Sc1–Sc2 pairs at 3.30 Å, all at 3.32 Å, none of the Sc1–Y pairs at 3.36 Å, none of the Sc1–Sc1 pairs at 3.42 Å and none of the Y–Y pairs at 3.52 Å)", "energy_meV_per_magnetic_atom": -1.0}, {"order": "parallel spins (0.4 μB on Sc)", "energy_meV_per_magnetic_atom": 0}, {"order": "spins opposed in none of the Sc1–Sc2 pairs at 3.30 Å, none at 3.32 Å, all of the Sc1–Y pairs at 3.36 Å, half of the Sc1–Sc1 pairs at 3.42 Å and none of the Y–Y pairs at 3.52 Å (0.3 μB on Sc)", "energy_meV_per_magnetic_atom": 1.5}, {"order": "spins opposed in all of the Sc1–Sc2 pairs at 3.30 Å, none at 3.32 Å, none of the Sc1–Y pairs at 3.36 Å, none of the Sc1–Sc1 pairs at 3.42 Å and all of the Y–Y pairs at 3.52 Å (0.2 μB on Y and 0.3 μB on Sc)", "energy_meV_per_magnetic_atom": 6.5}]}, "structure": {"cell": {"a": 12.384, "b": 3.439, "c": 8.072, "beta": 104.71}, "sites": [["Y", "4i", 0.1854, 0, 0.143], ["Sc", "4i", 0.1338, 0, 0.5276], ["Sc", "4i", 0.4688, 0, 0.2076]], "relaxed_in": "r²SCAN", "starting_structure": "a calculated one from the Alexandria database"}, "ground_state": {"method": "r²SCAN", "program": "dft", "energy_above_hull_meV_per_atom": 38}, "notes_on_the_results": {"notes": ["By their coarse meshes of k-points, the list's energies can be several meV off.", "Spins are opposed in all of the Sc1–Sc1 pairs at 3.23 Å and in none of the Sc1–Sc2 pairs at 3.24 Å.", "This is the lowest state found from 34 collinear starts. The list's distances and energies, per Y or Sc atom, are from rougher runs with fewer k-points, on the structure relaxed from parallel spins. With the two compared states relaxed and with the full k-points, this state lies 5.3 meV per Y or Sc atom below parallel spins. The list leaves out further states, from +3.4 up."]}}